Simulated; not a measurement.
{"formula": "Pb5GeBr12", "space_group": "C2/m", "property": "electric field gradients and quadrupole couplings", "method": {"name": "r²SCAN+rVV10", "program": "dft", "known_error": "In our tests on 74 crystals, 83 quadrupole couplings of various elements lay typically 10% from the measured ones, and within 25% four times in five, though small ones can be far off."}, "notes": ["The gradients are for atoms at rest. Vzz is the tensor's principal value of largest size. A coupling is the size of eQVzz/h, for the isotope's tabulated quadrupole moment Q (Stone, IAEA, INDC(NDS)-0833, 2021). A site's number counts its element's sites in the structure's order.", "Spin–orbit coupling is left out, which can move the gradients at and beside Pb. In our tests it moved some heavy elements' by next to nothing, and Bi's in Bi₂Se₃ by over half.", "We haven't compared a gradient at Pb1, Pb2 and Pb3 with measurement, so the known error doesn't cover it.", "The remaining notes are on the crystal's structure and ground state.", "Without spin–orbit coupling, the gap in r²SCAN+rVV10 of a halide of Tl or Pb is typically about 10% too narrow.", "With spin–orbit coupling a gap in r²SCAN+rVV10 is usually too narrow, so it needn't be nearer the real one than the gap without."], "structure": {"cell": {"a": 7.506, "b": 12.998, "c": 12.816, "beta": 101.27}, "sites": [["Pb", "2a", 0, 0, 0], ["Pb", "4g", 0, 0.3326, 0], ["Pb", "4h", 0, 0.1667, 0.5], ["Ge", "2d", 0, 0.5, 0.5], ["Br", "4i", 0.2311, 0, 0.6279], ["Br", "4i", 0.3791, 0, 0.1339], ["Br", "8j", 0.1985, 0.3442, 0.628], ["Br", "8j", 0.1214, 0.1661, 0.8625]], "relaxed_in": "r²SCAN+rVV10", "starting_structure": "a calculated one from the Alexandria database"}, "values": {"sites": {"Pb1": {"Vzz_1e21_V_per_m2": 4.08, "asymmetry": 0.5}, "Pb2": {"Vzz_1e21_V_per_m2": 4.05, "asymmetry": 0.24}, "Pb3": {"Vzz_1e21_V_per_m2": 7.59, "asymmetry": 0.01}, "Ge": {"Vzz_1e21_V_per_m2": 0.78, "asymmetry": 0.04, "isotope": "73Ge", "quadrupole_coupling_size_MHz": 3.72, "highest_NQR_line_MHz": 0.62}, "Br1": {"Vzz_1e21_V_per_m2": 5.0, "asymmetry": 0.42, "Vzz_axis": "at 20° to its shortest bond (to Ge)", "isotope": "79Br", "quadrupole_coupling_size_MHz": 37.3, "highest_NQR_line_MHz": 19.2}, "Br2": {"Vzz_1e21_V_per_m2": -1.02, "asymmetry": 0.6, "Vzz_axis": "at 55° to its shortest bond (to Pb)", "isotope": "79Br", "quadrupole_coupling_size_MHz": 7.62, "highest_NQR_line_MHz": 4.03}, "Br3": {"Vzz_1e21_V_per_m2": 4.97, "asymmetry": 0.4, "Vzz_axis": "at 20° to its shortest bond (to Ge)", "isotope": "79Br", "quadrupole_coupling_size_MHz": 37.1, "highest_NQR_line_MHz": 19.0}, "Br4": {"Vzz_1e21_V_per_m2": -0.54, "asymmetry": 0.78, "Vzz_axis": "at 33° to its shortest bond (to Pb)", "isotope": "79Br", "quadrupole_coupling_size_MHz": 4.01, "highest_NQR_line_MHz": 2.2}}}, "ground_state": {"method": "r²SCAN+rVV10", "program": "dft", "energy_above_hull_meV_per_atom": 41, "magnetic_order": "none"}, "notes_on_the_results": {"notes": ["By Löwdin's projections, Br1's p orbital along the axis of Vzz holds 1.74 electrons, and the two across it 1.80 each on average; Br2's p orbital along the axis of Vzz holds 1.80 electrons, and the two across it 1.78 each on average; Br3's p orbital along the axis of Vzz holds 1.74 electrons, and the two across it 1.80 each on average. These counts move charge from anions to cations, so they compare only between sites with like neighbours, and to about 0.03 electron. In our tests an imbalance of under 0.2 electron followed the gradient poorly."]}, "run_times": {"this_property": ["r²SCAN+rVV10 single point with electric field gradients (18 atoms, 63 k-points): 13 s on 16 vCPUs (Intel Xeon).", "r²SCAN+rVV10 single point (18 atoms, 63 k-points): 38 s on 16 vCPUs (Intel Xeon).", "Together these used 14 vCPU-minutes."]}}